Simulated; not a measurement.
{"formula": "Y2Ag3Zn", "space_group": "Pmm2", "property": "relaxed structure and formation energy", "method": {"name": "r²SCAN", "program": "dft", "known_error": "On alloys and other crystals with few anions or none in our tests, it missed measured formation enthalpies by 0.05 eV per atom and volumes by 1.5% on average. Its competing phases and elements may have used any of our builds. Put on one zero, their energies agreed within 0.13 meV per atom in nine of ten, but about one magnetic run in fifty ended in another state."}, "notes": ["A learned potential took the relaxation's first steps, and DFT finished it. No distortion of lower symmetry was looked for, except any that an order of spins or orbitals brings, so the crystal may be unstable against one.", "The hull is built from a list of measured and predicted phases of these elements, in the same method. Most of those were relaxed by a learned potential and then loosely by DFT, which in a few left the potential's cell as it was.", "In our tests the cohesive energies of 22 transition metals missed by 0.4 eV per atom on average, and a compound carries its elements' errors in proportion.", "The states at the Fermi level are averaged over about 0.1 eV.", "A label such as Y1 counts that element's sites, in the structure's order.", "The formation energy is relative to hcp Y (ferromagnetic in r²SCAN, unlike the real metal; the moments lower that metal by about 40 meV per Y atom), fcc Ag and hcp Zn.", "Our list of phases has no other structure of this formula, so none was compared."], "values": {"formation_energy_eV_per_atom": -0.303, "energy_above_hull_meV_per_atom": 47, "cohesive_energy_eV_per_atom": 3.36, "band_gap_eV": 0.0, "states_at_fermi_level_per_eV_per_atom": 0.66, "unenhanced_sommerfeld_coefficient_mJ_per_K2_per_mol_of_atoms": 1.56, "density_g_per_cm3": 7.31, "volume_Å3_per_atom": 21.46, "magnetic_order": "none", "dimensions_of_bonding": 3, "is_polar": true, "nearest_neighbours_Å": {"Ag–Zn": 2.62, "Ag–Ag": 2.74, "Y–Ag": 3.12, "Y–Zn": 3.16}, "neighbours": {"Y1": "8 Ag (2 at 3.12, 4 at 3.15 and 2 at 3.22 Å), 4 Zn at 3.20 Å and 2 Y at 3.46 Å", "Y2": "2 Zn at 3.16 Å, 10 Ag (4 at 3.18, 4 at 3.22 and 2 at 3.27 Å) and 2 Y at 3.46 Å", "Ag1": "5 Ag (3 at 2.74 and 2 at 3.46 Å) and 6 Y (4 at 3.18 and 2 at 3.22 Å)", "Ag2": "2 Zn at 2.62 Å, 1 Ag at 2.74 Å and 6 Y (2 at 3.12 and 4 at 3.22 Å)", "Ag3": "1 Zn at 2.62 Å, 2 Ag at 2.74 Å and 6 Y (4 at 3.15 and 2 at 3.27 Å)", "Zn": "3 Ag at 2.62 Å and 6 Y (2 at 3.16 and 4 at 3.20 Å)"}, "shortest_distances_of_other_pairs_Å": {"Zn–Zn": 3.46}, "lowest_mixture_of_other_formulas": [{"formula": "YAg2", "space_group": "I4/mmm", "share_of_atoms": 0.75, "formation_energy_eV_per_atom": -0.315, "structure_is_from": "the Materials Project"}, {"formula": "YZn2", "space_group": "Imma", "share_of_atoms": 0.25, "formation_energy_eV_per_atom": -0.453, "structure_is_by_analogy": true}], "energy_above_that_mixture_meV_per_atom": 47}, "structure": {"cell": {"a": 3.455, "b": 4.629, "c": 8.051}, "sites": [["Y", "1a", 0, 0, 0], ["Y", "1b", 0, 0.5, 0.5012], ["Ag", "1c", 0.5, 0, 0.3372], ["Ag", "1c", 0.5, 0, 0.6778], ["Ag", "1d", 0.5, 0.5, 0.1558], ["Zn", "1d", 0.5, 0.5, 0.8302]], "relaxed_in": "r²SCAN", "before_relaxation": {"source": "a calculated one from the Alexandria database", "space_group": "Pmm2", "cell": {"a": 3.426, "b": 4.681, "c": 8.168}, "sites": [["Y", "1a", 0, 0, 0], ["Y", "1b", 0, 0.5, 0.4989], ["Ag", "1c", 0.5, 0, 0.3372], ["Ag", "1c", 0.5, 0, 0.6766], ["Ag", "1d", 0.5, 0.5, 0.1548], ["Zn", "1d", 0.5, 0.5, 0.8301]]}}, "notes_on_the_results": {"notes": ["No lower state came from starting with parallel or opposed spins."]}, "run_times": {"relaxation_and_ground_state": ["The learned potential PET-MAD, first guess at the structure, which DFT may not use (6 atoms): 12 s on 4 vCPUs (AMD EPYC).", "r²SCAN single point, 11 runs: from 7 s (6 atoms, 240 k-points, light settings) to 36 s (12 atoms, 120 k-points, spin-polarised, light settings) on 4 vCPUs (AMD EPYC), summing to 3.1 min.", "r²SCAN single point, 2 runs (12 atoms, spin-polarised, light settings): 15 s (144 k-points) and 17 s (126 k-points) on 16 vCPUs (AMD EPYC).", "r²SCAN relaxation (6 atoms, 288 k-points, 5 steps): 31 s on 4 vCPUs (AMD EPYC).", "r²SCAN relaxation (6 atoms, 648 k-points, 4 steps): 13 s on 16 vCPUs (AMD EPYC).", "r²SCAN single point with band energies (6 atoms, 336 k-points, bands at 302 k-points): 9 s on 16 vCPUs (AMD EPYC).", "Together these used 30 vCPU-minutes."]}}